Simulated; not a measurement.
{"formula": "RbAg2VS4", "space_group": "Ama2", "property": "Bader charges", "method": {"name": "r²SCAN+rVV10, with Bader's analysis of the density", "program": "our DFT code", "known_error": "In our tests on over 100 crystals, our DFT code's and VASP's mean charges of an element differed by 0.01 e in the median, and by about 0.3 e at most, in perchlorates, where our DFT code's match a calculation with all the electrons."}, "notes": ["A Bader charge is not an oxidation state: in a salt it's usually smaller, and in an alloy it also counts how the atoms share the space.", "Our own script averages the atoms' charges, and gives any maximum of the density on a bond between two like atoms of a non-metal or metalloid to those atoms.", "The remaining notes are on the crystal's structure and ground state.", "r²SCAN+rVV10 puts Cu's and Ag's filled d levels too high, so such a compound's gap is typically 0.6 to 1.1 eV too narrow, and can close."], "structure": {"cell": {"a": 7.495, "b": 18.667, "c": 5.805}, "sites": [["Rb", "4b", 0.25, 0.1765, 0], ["Ag", "4a", 0, 0, 0.3367], ["Ag", "4b", 0.25, 0.3827, 0.2524], ["V", "4b", 0.25, 0.3822, 0.752], ["S", "4b", 0.25, 0.2867, 0.5465], ["S", "4b", 0.25, 0.4813, 0.5405], ["S", "8c", 0.0055, 0.3744, 0.9632]], "relaxed_in": "r²SCAN+rVV10", "starting_structure": "a calculated one from the Open Quantum Materials Database"}, "values": {"mean_charges_e": {"Rb": 0.87, "Ag": 0.39, "V": 1.56, "S": -0.8}, "mean_basin_volumes_Å3": {"Rb": 29.4, "Ag": 21.5, "V": 9.4, "S": 30.3}}, "ground_state": {"method": "r²SCAN+rVV10", "program": "our DFT code", "energy_above_hull_meV_per_atom": 13, "magnetic_order": "none"}, "run_times": {"this_property": ["Our DFT code, r²SCAN+rVV10 single point with Bader charges (16 atoms, 120 k-points): 23 s on 16 vCPUs (Intel Xeon)."]}}